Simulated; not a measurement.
{"material": "amorphous Ti₄₅Hf₃₁W₁₅Ta₉ oxide", "nominal_atomic_percent": {"Hf": 9.7, "O": 68.7, "Ta": 2.82, "Ti": 14.08, "W": 4.69}, "how_its_cells_were_made": "The learned potential PET-MAD-S 1.6 cooled 6 melts of about 99 atoms (starting temperature 3500 to 4400 K) at 76 to 96 K/ps, with its pressure corrected to DFT's, to 45% of their starting temperature, and then to 300 K in a few ps. VASP, in r²SCAN+rVV10 without spin, then relaxed each glass's atoms and volume at 0 K. Springs kept the hot anions from pairing. So fast a quench leaves more disorder than a real glass has, and the composition may really crystallise or unmix.", "cell": "Number 1 of 6. One cell's values scatter about the glass's.", "atoms_in_the_cell": {"Hf": 10, "O": 68, "Ta": 2, "Ti": 14, "W": 5}, "structure": {"method": "A learned potential's quench, last relaxed in r²SCAN+rVV10 by our DFT code.", "cubic_cell_side_angstrom": 10.677, "positions_angstrom": {"Hf": [[7.9, 9.73, 9.58], [4.02, 5.83, 6.39], [3.28, 1.1, 3.11], [8.54, 10.36, 3.61], [0.84, 9.86, 0.37], [6.39, 1.18, 6.55], [3.66, 3.45, 0.57], [3.34, 9.54, 6.45], [1.31, 3.58, 8.27], [8.99, 5.88, 8.75]], "O": [[6.91, 5.68, 9.69], [7.56, 2.98, 1.45], [9.08, 4.09, 5.44], [9.76, 9.07, 10.34], [3.67, 4.59, 2.43], [6.65, 10.59, 8.11], [7.67, 8.63, 0.82], [4.92, 7.11, 3.99], [7.16, 0.98, 4.65], [2.08, 6.7, 9.45], [3.02, 2.74, 4.34], [3.96, 1.46, 10.68], [5.7, 7.16, 6.63], [5.49, 2.14, 8.49], [9.46, 9.98, 7.87], [2.8, 5.39, 4.88], [3.15, 7.64, 6.59], [4.14, 5.56, 0.21], [5.06, 7.96, 1.44], [10.29, 9.6, 2.93], [7.05, 8.93, 3.45], [5.14, 2.1, 2.63], [7.49, 6.33, 4.77], [2.09, 10.46, 2.06], [5.66, 3.63, 10.51], [10.64, 0.92, 0.82], [0.52, 7.92, 1.33], [8.19, 3.7, 9.47], [2.81, 10.6, 4.74], [7.57, 5.39, 7.34], [9.73, 10.24, 5.21], [4.56, 10.14, 2.6], [8.35, 0.94, 10.1], [5.14, 5.17, 8.13], [2.83, 8.97, 0.27], [0.81, 1.21, 3.96], [10.07, 1.59, 6.53], [3.84, 10.25, 8.26], [10.08, 3.43, 0.93], [1.1, 3.5, 6.07], [1.89, 8.52, 3.61], [7.03, 3.04, 6.86], [7.66, 7.85, 8.74], [0.01, 2.11, 8.96], [1.08, 9.77, 6.44], [9.22, 7.12, 2.69], [2.32, 3.74, 9.95], [10.57, 4.84, 8.42], [2.05, 1.58, 7.4], [2.97, 7.02, 1.76], [9.17, 6.11, 0.07], [4.73, 7.73, 9.28], [0.42, 3.63, 3.55], [9.14, 1.71, 3.17], [3.16, 4.06, 7.23], [4.54, 1.48, 6.09], [5.98, 10.14, 10.57], [6.34, 5.53, 1.88], [9.94, 7.3, 7.56], [7.21, 0.39, 2.12], [5.49, 4.7, 5.51], [1.03, 5.9, 3.09], [2.18, 2.5, 1.91], [7.97, 8.56, 6.0], [5.24, 9.5, 5.63], [7.08, 3.55, 3.99], [1.17, 10.38, 9.2], [10.53, 7.78, 5.0]], "Ta": [[0.14, 2.28, 2.17], [4.94, 0.55, 9.38]], "Ti": [[6.17, 8.09, 5.0], [6.4, 3.86, 8.52], [3.05, 2.57, 6.19], [0.9, 10.15, 4.41], [7.03, 4.6, 0.51], [9.37, 2.37, 10.18], [0.48, 0.53, 7.76], [3.2, 8.89, 2.18], [10.38, 2.78, 5.25], [2.22, 4.35, 3.63], [6.12, 6.89, 8.4], [6.2, 9.38, 1.73], [9.29, 7.66, 0.88], [4.7, 6.22, 2.38]], "W": [[7.34, 4.76, 5.52], [6.94, 2.13, 2.89], [9.64, 8.73, 6.51], [0.27, 7.46, 3.22], [3.39, 7.16, 10.44]]}}, "density": {"method": "The volume that VASP's r²SCAN+rVV10 gave after the learned potential's quench.", "known_error": "It was 4% from the measured density (root mean square) in 45 oxide glasses and dense films.", "g_per_cm3": 6.58}, "thermal_conductivity": {"method": "Calculated by the harmonic theory of Allen and Feldman, in r²SCAN+rVV10 without spin, by our plane-wave PAW DFT code. That relaxed the cell's atoms again at its volume, to 0.003 eV/Å, and found its force constants by perturbation theory, at 500 eV and Γ. They were interpolated to 4×4×4 wavevectors, with the long-ranged forces of the Born charges. A mode's diffusivity sums its couplings to the others by the heat flux, and we gave that sum's delta function a Gaussian's standard deviation of 1.2 meV, which is four spacings of the lower half of the modes. The modes have Bose–Einstein statistics, and the structure is frozen at every temperature. Anharmonicity, the long free paths of sound waves, any electrons' heat and a film's interfaces are left out.", "known_error": "It usually reads low, and it failed its check on films. For about 55 bulk oxide glasses at room temperature, it gave a median 0.8 of the measured value, and 0.65 to 1.1 for eight in ten. About a quarter of those were measured as diffusivities, which we multiplied by our own heat capacities. For 19 oxide and nitride films the median was 0.8 too, but that range was 0.5 to 1.6, and it predicted the changes between one laboratory's films no better than assuming none. In–Zn and In–Ga–Zn oxides read 0.45 to 0.75, and no oxide of Hf or Zr could be checked. Other temperatures are nearly unchecked, and the cold values can be much lower still, as Si₃N₄'s was at 100 K.", "at_300_k_w_per_m_k": 0.833, "along_x_y_and_z_at_300_k_w_per_m_k": [0.825, 0.865, 0.809], "by_temperature_w_per_m_k": {"100 K": 0.384, "150 K": 0.552, "200 K": 0.676, "250 K": 0.767, "300 K": 0.833, "400 K": 0.919, "500 K": 0.969, "600 K": 1.0}}, "dielectric_response": {"method": "Perturbation theory in r²SCAN+rVV10 by our DFT code, on a shifted 2×2×2 mesh, with the ions' part from the harmonic modes at Γ. One soft mode can dominate that part in a cell.", "known_error": "These weren't themselves checked against measurements. In 356 oxide cells both constants were a median 2% above those of a method in VASP, whose static constant erred by about 25% against measured oxides. That one was 1.6 to 1.8 times too high for five of nine films with much La or Zr, and only 0.4 to 0.6 of the four highest measured constants, those of Nb₂O₅, SrTa₂O₆, LaLuO₃ and a bismuth borate.", "electronic_dielectric_constant": 4.89, "static_dielectric_constant": 23.4, "mean_born_charges_e": {"Hf": 5.44, "O": -2.51, "Ta": 6.06, "Ti": 5.13, "W": 6.46}}, "run_times": ["r²SCAN+rVV10 relaxation, perturbation theory with a field and Allen–Feldman sums in our DFT code (99 atoms): 627 s on 16 vCPUs (AMD EPYC)."]}